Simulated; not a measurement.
{"formula": "AgGa8Al2", "space_group": "P4/mmm", "property": "electric field gradients and quadrupole couplings", "method": {"name": "r²SCAN", "program": "dft", "known_error": "In our tests on 74 crystals, 83 quadrupole couplings of various elements lay typically 10% from the measured ones, and within 25% four times in five, though small ones can be far off."}, "caution": "Some of these results are doubtful; see the notes after them.", "structure": {"cell": {"a": 3.996, "c": 12.241}, "sites": [["Ag", "1a", 0, 0, 0], ["Ga", "2e", 0, 0.5, 0.5], ["Ga", "2h", 0.5, 0.5, 0.3184], ["Ga", "4i", 0, 0.5, 0.1544], ["Al", "2g", 0, 0, 0.3315]], "relaxed_in": "r²SCAN", "starting_structure": "a calculated one from the Alexandria database"}, "values": {"sites": null}, "ground_state": {"method": "r²SCAN", "program": "dft", "energy_above_hull_meV_per_atom": 129, "magnetic_order": "none"}, "notes_on_the_results": {"notes": ["The gradients are for atoms at rest. Vzz is the tensor's principal value of largest size, in 10²¹ V/m², and η its asymmetry. C_Q is the size of eQVzz/h, for ²⁷Al, which has spin 5/2 and Q = +146.6 mb (Stone, IAEA, INDC(NDS)-0833, 2021). A site's number counts its element's sites in the structure's order. None is given as a value, since a gradient at Al didn't settle.", "The gradient at Al didn't settle, since its Vzz of about −0.01 changes by 0.09 on a coarser mesh of k-points.", "Vzz at other sites: Ag −3.93, Ga1 −2.53 (with η = 0.88, so of unsure sign), Ga2 +2.85, Ga3 −1.94.", "At another element's site that isn't called unsure, a coarser mesh of k-points may change the gradient by up to a quarter, or by 0.04 × 10²¹ V/m² where it is small.", "The remaining notes are on the crystal's structure and ground state.", "The crystal's relaxation moved far from the starting structure."]}, "run_times": {"this_property": ["r²SCAN single point with electric field gradients (11 atoms, 968 k-points): 8 s on 16 vCPUs (AMD EPYC).", "r²SCAN single point with electric field gradients (11 atoms, 486 k-points): 36 s on 4 vCPUs (Intel Xeon).", "Together these used 4.5 vCPU-minutes."]}}